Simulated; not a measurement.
{"title": "Co-reactant's ligand exchange, on AlN(10-10), with one NH₂ on each top Al and one H on each top N: first AlH₃(NEtMe₂) binds at N–H and loses H as H₂; and in this step NH₃ replaces the grafted group's H with NH₂, releasing H₂", "sort": "co-reactant's ligand exchange", "process": "Steps of this sort occur in a co-reactant's half-cycle of atomic layer deposition. These molecules and this surface are one of many combinations that were calculated for comparison, and need not be a working process.", "equation": "N–AlH₂(NEtMe₂)* + NH₃ → N–AlH(NH₂)(NEtMe₂)* + H₂", "notation": "A star marks what is bound to the surface. The atoms before a grafted atom count the surface's hydrogens that its ligands have taken, and it may be bonded to more. NEtMe₂ is ethyldimethylamine.", "surface": "AlN(10-10), with one NH₂ on each top Al and one H on each top N, carrying the product of N–H* + AlH₃(NEtMe₂) → N–AlH₂(NEtMe₂)* + H₂. As first prepared, its Al atom was bonded to one N and two NH₂ of the face's own", "molecules": ["AlH₃(NEtMe₂), (ethyldimethylamine)trihydridoaluminium (DMEAA)", "NH₃, ammonia", "H₂, hydrogen"], "series": [{"series": "on several surfaces: first AlH₃(NEtMe₂) binds at X–H and loses H as H₂; and in this step NH₃ replaces the grafted group's H with NH₂, releasing H₂", "what_changes": "the surface", "here": "AlN(10-10), with one NH₂ on each top Al and one H on each top N"}, {"series": "on AlN(10-10), with one NH₂ on each top Al and one H on each top N: first a precursor of Al binds at N–H and loses H as H₂; and in this step NH₃ replaces the grafted group's H with NH₂, releasing H₂", "what_changes": "the rest of the precursor", "here": "AlH₃(NEtMe₂)"}], "method": {"slab": "The slab was cut from the bulk crystal, with 4 bilayers and the same ending on its back. That and the lowest 2 bilayers are held. The best arrangements from annealing with the learned potential PET-MAD-S were at most 0.01 eV lower in DFT. The cell has r²SCAN+rVV10's own lattice constants. For this record DFT relaxed all but the 72 held atoms of the slab's 162 (Al₄₉C₄H₄₈N₆₁), in a periodic cell of 10.56 by 9.95 Å at 118° (0.93 nm²) that is 32.5 Å high. Any DFT that went into making the slab beforehand, as for its lattice constants, was done in our DFT code, another plane-wave PAW code.", "dft": "Plane-wave PAW DFT in VASP 6.6.1, with a cutoff of 500 eV, the Γ point alone, Gaussian smearing of 0.01 eV and a dipole correction. Each gas is one molecule in a box, at the same cutoff. The PAW datasets are VASP's Al, C_GW_new, H_GW and N_GW_new, whose projectors are applied in real space on slabs. Structures were converged on r²SCAN+rVV10's own forces, to 0.03 eV/Å unless a doubt says otherwise, by our optimiser, in which a learned potential only chooses the next point. Each energy is then a single point from a fresh start, with its total moment held at a whole number. Where a closed shell on a slab had orbitals that polarise easily, or a narrow gap, a start with opposed moments was tried too, and a triplet if that won, if the gap was narrow or, in r²SCAN+rVV10, if one atom had filled and empty levels close together. A molecule with a small gap was tried at other total moments. Other methods began from r²SCAN+rVV10's moments, and on a slab kept an open shell's total. The lowest state is given, and that search can miss a lower one. The values in HSE06-D3(BJ), rev-vdW-DF2 and RPBE are such single points on r²SCAN+rVV10's structures, and not those methods' own minima or saddles. RPBE has no dispersion term, so can put a state that dispersion binds, as it does a large adsorbed molecule, far too high. Short launches in RPBE start each run, seed its spins, and print the charges of r²SCAN+rVV10's orbitals, which they then hold still. Their energies and forces, of which VASP can warn, aren't used.", "search": "Paths were searched with the potential PET-MAD (PET-MAD-S 1.6, learned from r²SCAN without spin), with D3(BJ) added. From 8 choices of reacting atoms it relaxed 194 poses with the bonds half made, tried to climb from 26 of them to saddles, and drove the bonds from 20 other starts, and found 16 paths, repeats included. The choices were of these sorts: at the grafted Al, with the molecule's hydrogen going straight to the H; at the grafted Al, with the molecule's proton passed on by an NH bonded to three Al; at the grafted Al, with the molecule's proton passed on by an NH₂ bonded to one Al; at the grafted Al, with the molecule's proton passed on by an NH₂ bonded to two Al. A second learned potential made 135 further searches for saddles and relaxed 200 poses of the adsorbed gas. The path that is given began as the second potential's proposal. 6 of the lowest paths were then tried in DFT. The record gives one that runs downhill from the gas if there is one, and otherwise the lowest, preferring those without side reactions. Each saddle has a negative curvature in DFT, and was followed down on both sides. A lower path, or another reaction altogether, may exist. Any barrier between the gas and the path's start wasn't searched for in DFT.", "zero_point_terms": "They are harmonic, from the vibrations of 14 atoms at and around the reacting bonds, with all the others held. Each is for r²SCAN+rVV10's own states, and needn't suit a method whose value is between others. DFT's are from central differences of 0.03 Å, which soften the turning of an X–H, so that a free H₂'s or HF's reads up to about 200i cm⁻¹. "}, "known_errors": ["This sort of step missed our check against measurements. Against 4 measured apparent activation energies, of silanes with silica's OH and of water with Al–CH₃, with zero-point terms added, r²SCAN+rVV10 was off by 0.27 eV on average (31% of their mean size), and too low in 2. On the same structures the error was 0.26 eV (30%) in HSE06-D3(BJ), 0.28 eV (33%) in rev-vdW-DF2, 0.48 eV (56%) in RPBE. Of 5 differences over 0.3 eV between those cases, r²SCAN+rVV10 had the right sign in 3, and was off by 0.45 eV (55%) on average. One reference was measured in supercritical CO₂, and one is our slope through two measured rates. No barrier of a metal precursor, or on a nitride, was checked. As a rough test of energies, one molecule's ligand exchanges in r²SCAN+rVV10 released this share of a whole cycle's measured heat, which includes the film's condensation: 72% for Al₂O₃. These checks, and any counts of repeated searches, are from calculations in our DFT code, another code. On our DFT code's structures for 81 cases, VASP's barriers and energies differed from that code's by a mean 0.016 eV in r²SCAN+rVV10 (1.4% of their mean size), by 0.009 eV or less in HSE06-D3(BJ) and RPBE (under 1%), and by 0.031 eV in rev-vdW-DF2 (3%). In the 38 quickest of 64 cases that were repeated whole, r²SCAN+rVV10's values differed by a median 0.013 eV (1%). But three of those searches ended with another path or site, and had values up to fourfold, or 1.5 eV, apart.", "In 97 random steps of this kind, searched with one potential, a second search with twice the tries found a path more than 0.1 eV lower, or one with no barrier, in 16, where barriers averaged 0.9 eV. Three slower ones hadn't ended, and neither search can find a mechanism that wasn't among its routes.", "In our DFT code, a finer k-mesh moved barriers and reaction energies by under 0.01 eV on average (under 1%), and by 0.17 eV at most.", "Energies are electronic ones, extrapolated to no smearing, with no zero-point, thermal or entropy terms and no spin–orbit coupling. They hold for this slab and coverage, and the slab's size wasn't varied for this case."], "doubts": ["Some of these results are doubtful; see the notes after them."], "reacting_bonds": {"site_and_mechanism": "at the grafted Al, with the molecule's hydrogen going straight to the H", "bonds_to_form": ["H164–H146", "Al144–N163"], "bonds_to_break": ["N163–H164", "Al144–H146"]}, "outcome": "Two saddles were found on the path.", "values": [{"quantity": "barrier", "definition": "The energy of saddle 1 less that of the adsorbed complex. It's the path's largest rise from a minimum to a later saddle. The path itself starts 0.05 eV above the latter, and no barrier between those two was calculated.", "eV": {"r²SCAN+rVV10": 0.67, "HSE06-D3(BJ)": 0.64, "rev-vdW-DF2": 0.59, "RPBE": 0.38}, "agreement": "The slab's 3 methods with dispersion span 0.08 eV, or 12% of r²SCAN+rVV10's value.", "zero_point_term_to_add_eV": {"r²SCAN+rVV10": -0.05}}, {"quantity": "saddle's energy from the gas", "definition": "The energy of saddle 1 less that of the reactants apart. It's negative where the saddle lies below the gas's level.", "eV": {"r²SCAN+rVV10": 0.25, "HSE06-D3(BJ)": 0.28, "rev-vdW-DF2": 0.27, "RPBE": 0.72}, "agreement": "The slab's 3 methods with dispersion agree on the sign, and span 0.03 eV, or 12% of r²SCAN+rVV10's value. RPBE, without dispersion, has the same sign as r²SCAN+rVV10.", "zero_point_term_to_add_eV": {"r²SCAN+rVV10": 0.06}}, {"quantity": "reverse barrier", "definition": "The energy of saddle 1 less that of the path's end. It's the largest such rise on the way back from the path's end.", "eV": {"r²SCAN+rVV10": 1.04, "HSE06-D3(BJ)": 0.95, "rev-vdW-DF2": 0.99, "RPBE": 1.0}, "agreement": "The slab's 3 methods with dispersion span 0.09 eV, or 9% of r²SCAN+rVV10's value.", "zero_point_term_to_add_eV": {"r²SCAN+rVV10": 0.13}}, {"quantity": "largest rise", "definition": "Each method's own largest rise from one state to a later one, between the reactants and the products, among the states that it calculated. In r²SCAN+rVV10 it's from the adsorbed complex to saddle 1.", "eV": {"r²SCAN+rVV10": 0.67, "HSE06-D3(BJ)": 0.64, "rev-vdW-DF2": 0.59, "RPBE": 0.72}, "agreement": "The slab's 3 methods with dispersion span 0.08 eV, or 12% of r²SCAN+rVV10's value.", "zero_point_term_to_add_eV": {"r²SCAN+rVV10": -0.05}}, {"quantity": "adsorption energy", "definition": "The energy of the adsorbed complex less that of the reactants apart. It's negative where the gas binds, before it reacts. Only places near the reacting sites were searched.", "eV": {"r²SCAN+rVV10": -0.42, "HSE06-D3(BJ)": -0.35, "rev-vdW-DF2": -0.32, "RPBE": 0.34}, "agreement": "The slab's 3 methods with dispersion agree on the sign, and span 0.10 eV, or 24% of r²SCAN+rVV10's value. RPBE, without dispersion, has the opposite sign to r²SCAN+rVV10.", "zero_point_term_to_add_eV": {"r²SCAN+rVV10": 0.11}}, {"quantity": "reaction energy", "definition": "The energy of the products apart less that of the reactants apart. It's negative where the step releases energy. The surface after was relaxed from this path's end, and may not be in its lowest form.", "eV": {"r²SCAN+rVV10": -0.7, "HSE06-D3(BJ)": -0.56, "rev-vdW-DF2": -0.64, "RPBE": -0.33}, "agreement": "The slab's 3 methods with dispersion agree on the sign, and span 0.14 eV, or 20% of r²SCAN+rVV10's value. RPBE, without dispersion, has the same sign as r²SCAN+rVV10.", "zero_point_term_to_add_eV": {"r²SCAN+rVV10": -0.14}}, {"quantity": "reaction energy to the lowest product found", "definition": "The same equation's energy, to the lowest product of a separate search over sites and conformers, which a learned potential proposed and DFT relaxed. No path to that product was calculated. Its route or site, before it relaxed: at the grafted Al, with the molecule's proton passed on by an NH₂ bonded to two Al. In it N103 is bonded to H117, H164, Al87 and Al144; Al144 is bonded to H146, N163, N94, N103 and N105; N163 is bonded to H165, H166 and Al144; H164 is bonded to N103. It's the lower of the two in r²SCAN+rVV10, but in RPBE the product of the plain reaction energy lies lower.", "eV": {"r²SCAN+rVV10": -0.75, "HSE06-D3(BJ)": -0.61, "rev-vdW-DF2": -0.68, "RPBE": -0.26}, "agreement": "The slab's 3 methods with dispersion agree on the sign, and span 0.14 eV, or 19% of r²SCAN+rVV10's value. RPBE, without dispersion, has the same sign as r²SCAN+rVV10."}, {"quantity": "reaction energy before anything leaves", "definition": "The energy of the path's end less that of the reactants apart.", "eV": {"r²SCAN+rVV10": -0.8, "HSE06-D3(BJ)": -0.67, "rev-vdW-DF2": -0.72, "RPBE": -0.28}, "agreement": "The slab's 3 methods with dispersion agree on the sign, and span 0.13 eV, or 16% of r²SCAN+rVV10's value. RPBE, without dispersion, has the same sign as r²SCAN+rVV10.", "zero_point_term_to_add_eV": {"r²SCAN+rVV10": -0.08}}, {"quantity": "desorption energy of what leaves", "definition": "The energy of the products apart less that of the path's end. It includes the surface's relaxation afterwards, and no barrier to it was searched for.", "eV": {"r²SCAN+rVV10": 0.09, "HSE06-D3(BJ)": 0.11, "rev-vdW-DF2": 0.08, "RPBE": -0.05}, "agreement": "The slab's 3 methods with dispersion agree on the sign, and span 0.03 eV. RPBE, without dispersion, has the opposite sign to r²SCAN+rVV10.", "zero_point_term_to_add_eV": {"r²SCAN+rVV10": -0.06}}], "rate_constants": {"about": "log₁₀ of rates in s⁻¹ over one saddle at one site, by harmonic transition-state theory. Each takes its method's energies, and r²SCAN+rVV10's quantum vibrations of the atoms that the zero-point terms cover, with those under 50 cm⁻¹ raised to that. The spread is that of the methods with dispersion. It isn't the whole error, since tunnelling, other paths, anharmonic motion and the other atoms' entropy are left out. None is given where a barrier is too low for the theory, or from a molecule that the method binds by under 3kT. They haven't been checked against measurements, and aren't rates of growth or etching.", "tables": [{"of": "From the gas over saddle 1. It's for a free site and an ideal gas at 1 Torr, and holds while adsorbed molecules mostly desorb again. None is given where they would mostly fill the site.", "rates": [{"celsius": 100, "log10_per_second": {"r²SCAN+rVV10": -2.2, "HSE06-D3(BJ)": -2.7, "rev-vdW-DF2": -2.5, "RPBE": -8.6}, "spread_in_decades": 0.5}, {"celsius": 200, "log10_per_second": {"r²SCAN+rVV10": -1.5, "HSE06-D3(BJ)": -1.8, "rev-vdW-DF2": -1.7, "RPBE": -6.5}, "spread_in_decades": 0.3}, {"celsius": 300, "log10_per_second": {"r²SCAN+rVV10": -1.0, "HSE06-D3(BJ)": -1.3, "rev-vdW-DF2": -1.1, "RPBE": -5.1}, "spread_in_decades": 0.3}, {"celsius": 400, "log10_per_second": {"r²SCAN+rVV10": -0.6, "HSE06-D3(BJ)": -0.8, "rev-vdW-DF2": -0.7, "RPBE": -4.1}, "spread_in_decades": 0.2}]}, {"of": "From the adsorbed complex over saddle 1. The molecule can desorb instead, so this doesn't rank gases by how readily they react.", "rates": [{"celsius": 100, "log10_per_second": {"r²SCAN+rVV10": 3.5, "HSE06-D3(BJ)": 4.0, "rev-vdW-DF2": 4.7, "RPBE": null}, "spread_in_decades": 1.2}, {"celsius": 200, "log10_per_second": {"r²SCAN+rVV10": 5.3, "HSE06-D3(BJ)": 5.6, "rev-vdW-DF2": 6.2, "RPBE": null}, "spread_in_decades": 0.9}, {"celsius": 300, "log10_per_second": {"r²SCAN+rVV10": 6.4, "HSE06-D3(BJ)": 6.7, "rev-vdW-DF2": 7.1, "RPBE": null}, "spread_in_decades": 0.7}, {"celsius": 400, "log10_per_second": {"r²SCAN+rVV10": 7.2, "HSE06-D3(BJ)": 7.4, "rev-vdW-DF2": 7.8, "RPBE": null}, "spread_in_decades": 0.6}]}]}, "notes": ["The search met a form of the surface 0.07 eV below the one that it began from, and energies count from the lower. A state that doesn't share that form may be too high by about as much.", "HSE06-D3(BJ)'s exact exchange is on VASP's coarser grid (PRECFOCK = Fast). "], "states": {"about": "All of these are r²SCAN+rVV10's, unless a key names another method. An atom's number is its place in the cell, and a bonded neighbour is any atom within about 1.3 times the sum of the covalent radii, which at a saddle can be a mere contact. Energies count from the surface before the step, with any arriving gas far away. An imaginary wavenumber is from DFT's curvature along a direction that the optimiser's model gave, so its size is roughly a lower limit. Stiff vibrations are the harmonic ones above 1300 cm⁻¹, of the atoms around the reacting bonds alone. A slab's gap and edges are those of the whole thin slab at its k-points, surface states and underside included, so they aren't the material's own. Where a molecule has no bound empty level, its LUMO is a state of its box. The dipole is the whole cell's, and is positive where its positive end is on top. Bader's charges are from VASP's smooth valence density, in basins that critic2 found, and in tests lay up to 0.23 e from those of our DFT code (about 6% of Si's, and 10% of H's). ", "in_order": [{"state": "the surface before the step", "is": "a minimum", "lengths_Å": {"Al144–H146": 1.63}, "stiff_vibrations_per_cm": [1556, 1565, 1682, 1719, 3298, 3379, 3449, 3532], "bonded_neighbours_Å": {"Al144": "H146 1.63, H145 1.64, N94 1.94, N103 2.08, N105 2.23", "H146": "Al144 1.63"}, "bader_charges_e": {"Al144": 2.33, "H146": -0.74}, "gap_eV": {"r²SCAN+rVV10": 4.09, "HSE06-D3(BJ)": 4.85}, "band_edges_from_the_vacuum_eV": {"r²SCAN+rVV10": {"highest_filled": -5.25, "lowest_empty": -1.16}, "HSE06-D3(BJ)": {"highest_filled": -5.92, "lowest_empty": -1.07}}, "dipole_e_Å": -0.04}, {"state": "the arriving gas", "is": "a molecule of NH₃", "lengths_Å": {"N163–H164": 1.01}, "stiff_vibrations_per_cm": [1663, 1665, 3449, 3570, 3574], "bonded_neighbours_Å": {"N163": "H165 1.01, H164 1.01, H166 1.01", "H164": "N163 1.01"}, "bader_charges_e": {"N163": -1.23, "H164": 0.41}, "homo_lumo_gap_eV": {"r²SCAN+rVV10": 6.21, "HSE06-D3(BJ)": 6.75}}, {"state": "the adsorbed complex", "is": "a minimum off the path, the lowest that was found with the gas whole, which may lie at another site", "energy_eV": -0.42, "lengths_Å": {"N163–H164": 1.02, "H166–N100": 2.17, "H164–N97": 2.2}, "bonded_neighbours_Å": {"N97": "H99 1.01, H98 1.02, Al85 1.84", "N100": "H102 1.02, H101 1.02, Al86 1.84", "N163": "H165 1.02, H164 1.02, H166 1.03", "H164": "N163 1.02", "H166": "N163 1.03"}, "bader_charges_e": {"N97": -1.63, "N100": -1.62, "N163": -1.34, "H164": 0.44, "H166": 0.45, "sum over the atoms from the gas": -0.04}, "gap_eV": {"r²SCAN+rVV10": 4.07, "HSE06-D3(BJ)": 4.55}, "dipole_e_Å": 0.29}, {"state": "the path's start", "is": "a minimum", "energy_eV": -0.37, "lengths_Å": {"H164–H146": 2.46, "Al144–N163": 2.15, "N163–H164": 1.02, "Al144–H146": 1.69}}, {"state": "saddle 1", "is": "a saddle", "energy_eV": 0.25, "lengths_Å": {"H164–H146": 1.52, "Al144–N163": 2.01, "N163–H164": 1.06, "Al144–H146": 2.77}, "angles_deg": {"N163–H164–H146": 145, "Al144–H146–H164": 59, "H164–N163–Al144": 96, "H146–Al144–N163": 60}, "imaginary_wavenumber_per_cm": 253, "bonded_neighbours_Å": {"Al144": "H145 1.64, N94 1.96, N163 2.01, N103 2.02, N105 2.09", "H146": "none", "N163": "H166 1.01, H165 1.03, H164 1.06, Al144 2.01", "H164": "N163 1.06"}, "bader_charges_e": {"Al144": 2.4, "H146": -0.61, "N163": -1.47, "H164": 0.49}, "gap_eV": {"r²SCAN+rVV10": 3.5, "HSE06-D3(BJ)": 3.79}, "dipole_e_Å": 0.27}, {"state": "intermediate 1", "is": "a minimum", "energy_eV": 0.05, "lengths_Å": {"H164–H146": 1.4, "Al144–N163": 1.96, "N163–H164": 1.1, "Al144–H146": 3.79}}, {"state": "saddle 2", "is": "a saddle", "energy_eV": 0.07, "lengths_Å": {"H164–H146": 1.15, "Al144–N163": 1.93, "N163–H164": 1.22, "Al144–H146": 3.72}, "angles_deg": {"N163–H164–H146": 179, "Al144–H146–H164": 26, "H164–N163–Al144": 119, "H146–Al144–N163": 34}, "imaginary_wavenumber_per_cm": 736, "bonded_neighbours_Å": {"Al144": "H145 1.63, N163 1.93, N94 1.94, N103 2.06, N105 2.16", "H146": "none", "N163": "H166 1.02, H165 1.03, H164 1.22, Al144 1.93", "H164": "N163 1.22"}, "bader_charges_e": {"Al144": 2.39, "H146": -0.52, "N163": -1.48, "H164": 0.38}, "gap_eV": {"r²SCAN+rVV10": 3.43, "HSE06-D3(BJ)": 3.97}, "dipole_e_Å": 0.06}, {"state": "the path's end", "is": "a minimum", "energy_eV": -0.8, "lengths_Å": {"H164–H146": 0.75, "Al144–N163": 1.86, "N163–H164": 2.88, "Al144–H146": 5.32}, "bonded_neighbours_Å": {"Al144": "H145 1.64, N163 1.86, N94 1.95, N103 2.07, N105 2.23", "H146": "H164 0.75", "N163": "H166 1.01, H165 1.02, Al144 1.86", "H164": "H146 0.75"}, "bader_charges_e": {"Al144": 2.39, "H146": -0.02, "N163": -1.55, "H164": 0.01}, "gap_eV": {"r²SCAN+rVV10": 4.07, "HSE06-D3(BJ)": 4.84}, "dipole_e_Å": 0.05}, {"state": "the surface after the step", "is": "a minimum", "lengths_Å": {"Al144–N163": 1.85}, "bonded_neighbours_Å": {"Al144": "H145 1.64, N163 1.85, N94 1.95, N103 2.07, N105 2.23", "N163": "H166 1.01, H165 1.02, Al144 1.85"}, "bader_charges_e": {"Al144": 2.39, "N163": -1.54}, "gap_eV": {"r²SCAN+rVV10": 4.06, "HSE06-D3(BJ)": 4.83}, "band_edges_from_the_vacuum_eV": {"r²SCAN+rVV10": {"highest_filled": -5.04, "lowest_empty": -0.98}, "HSE06-D3(BJ)": {"highest_filled": -5.68, "lowest_empty": -0.85}}, "dipole_e_Å": 0.06}, {"state": "the leaving gas", "is": "a molecule of H₂", "lengths_Å": {"H164–H146": 0.74}, "stiff_vibrations_per_cm": [4380], "bonded_neighbours_Å": {"H146": "H164 0.74", "H164": "H146 0.74"}, "bader_charges_e": {"H146": 0.03, "H164": -0.03}, "homo_lumo_gap_eV": {"r²SCAN+rVV10": 10.87, "HSE06-D3(BJ)": 11.46}}]}, "structures": {"about": "Positions in Å of the reacting groups and the atoms that hold them, with the vacuum along +z. The slab is periodic in its plane, so two bonded atoms may be printed a cell apart. The minima and saddles are r²SCAN+rVV10's.", "the path's start": "N94 2.03 6.08 17.42; N103 0.97 8.09 19.26; N105 2.96 4.36 19.36; Al144 1.94 6.27 19.42; H145 0.48 5.45 19.67; H146 3.43 7.03 19.66; N163 1.86 6.45 21.57; H164 2.79 6.51 21.97; H165 1.36 7.32 21.78; H166 1.36 5.68 22.00", "saddle 1": "N94 2.03 6.09 17.44; N103 1.05 8.06 19.23; N105 2.96 4.47 19.36; Al144 1.78 6.18 19.39; H145 0.38 5.40 19.75; H146 4.18 7.43 19.94; N163 2.28 6.62 21.28; H164 3.24 7.01 21.06; H165 1.70 7.37 21.67; H166 2.35 5.85 21.94", "saddle 2": "N94 2.04 6.08 17.45; N103 1.00 8.07 19.23; N105 2.98 4.37 19.32; Al144 1.84 6.19 19.37; H145 0.50 5.45 19.94; H146 5.03 7.93 20.15; N163 3.01 6.86 20.76; H164 4.05 7.40 20.44; H165 2.52 7.58 21.31; H166 3.31 6.12 21.39", "the path's end": "N94 2.04 6.07 17.45; N103 0.91 8.06 19.25; N105 2.97 4.30 19.31; Al144 1.85 6.22 19.39; H145 0.51 5.43 19.91; H146 6.28 8.59 21.15; N163 3.15 6.89 20.54; H164 5.71 8.13 20.98; H165 2.86 7.66 21.14; H166 3.62 6.22 21.14"}, "notes_on_the_results": {"doubts": ["On the prepared surface one NEtMe₂ had left the Al atom, which the equations don't show."]}, "run_times": ["search for the lowest product with the learned potential PET-MAD and D3(BJ), 2 runs (164 to 166 atoms): 552 to 908 s each on 16 vCPUs (Intel Xeon).", "first guesses at the step's saddles with the learned potential PET-MAD and D3(BJ), 2 runs (164 to 166 atoms): 679 to 1,199 s each on 16 vCPUs (AMD EPYC).", "relaxations with a learned potential, and not DFT, 3 runs (162 to 166 atoms): 53 to 77 s each on one shared H100.", "checks of the proposed structures with the learned potential PET-MAD and D3(BJ), 3 runs (164 to 166 atoms): 44 to 445 s each on 8 vCPUs (AMD EPYC, Intel Xeon).", "r²SCAN+rVV10 relaxation in VASP, with the learned potential PET-MAD choosing the steps, 16 runs (144 to 166 atoms): 274 to 1,333 s each on 32 vCPUs (AMD EPYC, Intel Xeon).", "r²SCAN+rVV10 single point in VASP, after a rough start in RPBE, 21 runs (144 to 166 atoms): 208 to 481 s each on 32 vCPUs (AMD EPYC, Intel Xeon).", "r²SCAN+rVV10 relaxation of a molecule in VASP, with the learned potential PET-MAD choosing the steps, 3 runs (2 to 20 atoms): 66 to 1,110 s each on 8 vCPUs (AMD EPYC).", "r²SCAN+rVV10 single point of a molecule in VASP, after a rough start in RPBE, 3 runs (2 to 20 atoms): 73 to 174 s each on 8 vCPUs (AMD EPYC).", "relaxations with the learned potential PET-MAD and D3(BJ), 2 runs (162 to 164 atoms): 116 to 261 s each on 16 vCPUs (AMD EPYC, Intel Xeon).", "search for the step's paths with the learned potential PET-MAD and D3(BJ) (166 atoms): 13,081 s on 16 vCPUs (AMD EPYC).", "searches for saddles and their ends with a learned potential, and not DFT, 3 runs (166 atoms): 8 to 894 s each on one shared H100.", "turning groups about their bonds, with no energies: 4 s on 4 vCPUs (AMD EPYC).", "r²SCAN+rVV10 search for saddles and their ends in VASP, with the learned potential PET-MAD choosing the steps (166 atoms): 26,613 s on 32 vCPUs (AMD EPYC).", "rev-vdW-DF2 single point in VASP, after a rough start in RPBE, 7 runs (162 to 166 atoms): 156 to 251 s each on 16 vCPUs (AMD EPYC, Intel Xeon).", "RPBE single point in VASP, after a rough start in RPBE, 7 runs (162 to 166 atoms): 143 to 263 s each on 16 vCPUs (AMD EPYC, Intel Xeon).", "HSE06-D3(BJ) single point in VASP, after a rough start in RPBE, 7 runs (162 to 166 atoms): 396 to 604 s each on 32 vCPUs (AMD EPYC, Intel Xeon).", "rev-vdW-DF2 single point of a molecule in VASP, after a rough start in RPBE, 2 runs (2 to 4 atoms): 33 to 34 s each on 8 vCPUs (AMD EPYC, Intel Xeon).", "RPBE single point of a molecule in VASP, after a rough start in RPBE, 2 runs (2 to 4 atoms): 15 to 18 s each on 8 vCPUs (AMD EPYC, Intel Xeon).", "HSE06-D3(BJ) single point of a molecule in VASP, after a rough start in RPBE, 2 runs (2 to 4 atoms): 26 to 27 s each on 8 vCPUs (AMD EPYC, Intel Xeon).", "r²SCAN+rVV10 force constants by finite differences in VASP, 6 runs (162 to 166 atoms): 4,099 to 9,198 s each on 32 vCPUs (AMD EPYC, Intel Xeon).", "r²SCAN+rVV10 force constants by finite differences in VASP, 2 runs (2 to 4 atoms): 246 to 578 s each on 8 vCPUs (AMD EPYC, Intel Xeon)."]}